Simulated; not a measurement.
{"formula": "Li3VO4", "space_group": "Pmn2_1", "property": "elastic stiffness", "method": {"name": "r²SCAN, from the stresses under strains of about 1% with the atoms relaxed, at 0 K", "program": "dft", "known_error": "In our tests of r²SCAN on semiconductors and insulators without moments, the bulk modulus was typically 6% from the measured one (167 crystals), and the shear modulus 4%, mostly too high (57)."}, "notes": ["The constants are the independent ones, in Voigt's notation, with x along a and y in the plane of a and b.", "The first three moduli are a polycrystal's, as Hill's means of Reuss's and Voigt's bounds, and they give the sound speeds and the Debye temperature. The hydrostatic bulk modulus is a single crystal's, in the limit of zero pressure. The minimum conductivity is Cahill's estimate of what vibrations alone would carry in the same solid fully disordered, at high temperature, and isn't the crystal's.", "An elastically stable crystal can still have unstable vibrations.", "The remaining notes are on the crystal's structure and ground state.", "In a chromate or an alkali metal's vanadate, the gap in r²SCAN can be too wide, as four were by 15 to 23% in our tests."], "values": {"bulk_modulus_GPa": 69.7, "shear_modulus_GPa": 36.3, "young_modulus_GPa": 92.7, "poisson_ratio": 0.28, "elastically_stable": true, "elastic_constants_GPa": {"C11": 125, "C12": 52.5, "C13": 44.9, "C22": 122, "C23": 43.4, "C33": 103, "C44": 35.5, "C55": 41.7, "C66": 35.2}, "density_g_per_cm3": 2.69, "hydrostatic_bulk_modulus_GPa": 69.2, "bulk_modulus_bounds_GPa": [69.2, 70.1], "shear_modulus_bounds_GPa": [36.1, 36.4], "universal_anisotropy_index": 0.05, "bulk_over_shear_modulus": 1.92, "young_moduli_along_x_y_z_GPa": [94.1, 93.1, 80.5], "linear_compressibilities_along_x_y_z_per_TPa": [4.0, 4.27, 6.18], "longitudinal_sound_speed_km_per_s": 6.62, "transverse_sound_speed_km_per_s": 3.67, "mean_sound_speed_km_per_s": 4.09, "debye_temperature_K": 556, "minimum_lattice_thermal_conductivity_W_per_m_K": 1.6}, "structure": {"cell": {"a": 6.286, "b": 5.413, "c": 4.923}, "sites": [["Li", "2a", 0, 0.1675, 0], ["Li", "4b", 0.2475, 0.3322, 0.4996], ["V", "2a", 0, 0.8303, 0.4907], ["O", "2a", 0, 0.1313, 0.5988], ["O", "2a", 0, 0.8274, 0.1436], ["O", "4b", 0.2247, 0.6802, 0.6005]], "relaxed_in": "r²SCAN", "starting_structure": "a measured one from the Crystallography Open Database"}, "ground_state": {"method": "r²SCAN", "program": "dft", "energy_above_hull_meV_per_atom": 0, "magnetic_order": "none"}, "run_times": {"this_property": ["r²SCAN relaxation in a fixed cell for the elastic constants, 7 runs (16 atoms, 120 k-points): from 19 s (2 steps) to 2.6 min (5 steps) on 4 vCPUs, summing to 6.2 min."]}}